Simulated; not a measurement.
{"formula": "MgCdO2", "space_group": "R3m", "property": "point defect", "of": {"defect": "interstitial Cd"}, "method": {"name": "HSE06 supercell at one k-point, with the atoms held where r²SCAN left them after a search in PBEsol, and corrected for its size", "program": "VASP 6.6.1, with our DFT code for the band gap and the permittivities, and pydefect 0.10.1 for the correction"}, "notes": ["Charges from +2 to 0 were calculated, in a supercell of 64 atoms whose images lie 9.6 Å apart. There, at one mean-value k-point, away from Γ, VASP relaxed seven defect structures with PBEsol, and then, with r²SCAN, the best at each charge that the defect held. A relaxation stops, often at its first step in the second functional, once it is predicted to gain under 4 meV more in the first or 8 meV in the second, and that gain is counted. One that runs out of steps may have up to 50 meV left. The size correction (after Kumagai and Oba) uses a static permittivity of 7.1 to 8.0 by axis.", "Each charge's spin was chosen at a k-point that splits degenerate levels, and in PBEsol unless another came close there, so a higher one may be the true one. Only its likeliest places were calculated, so a lower one may have been missed. Only the nearest neighbours are listed, so longer bonds may be left out.", "The remaining notes are on the crystal's structure and ground state.", "The gap of an oxide of Zn, Cd, In or tetravalent Sn in r²SCAN is often half the real one."], "caution": "Some of these results are doubtful; see the notes after them.", "structure": {"cell": {"a": 3.37, "c": 17.02}, "sites": [["Mg", "3a", 0, 0, 0], ["Cd", "3a", 0, 0, 0.4965], ["O", "3a", 0, 0, 0.3676], ["O", "3a", 0, 0, 0.8858]], "relaxed_in": "r²SCAN", "starting_structure": "a calculated one from the Alexandria database"}, "values": {"host_band_gap_eV": 2.17, "stable_charges": [2, 1, 0], "further_charges_may_be_stable": true, "transition_levels": [{"charges": "+2/+1", "above_valence_band_eV": null, "below_conduction_band_eV": null}, {"charges": "+1/0", "above_valence_band_eV": null, "below_conduction_band_eV": null}]}, "ground_state": {"method": "r²SCAN", "program": "our DFT code", "energy_above_hull_meV_per_atom": 153, "magnetic_order": "none"}, "notes_on_the_results": {"notes": ["VASP then ran HSE06 on three of the defect's structures and on the perfect cell, with the atoms held. Those are the states that were stable in r²SCAN or might become so, and the hybrid hasn't tested any other charge. The valence-band top is the perfect cell's highest level, moved by r²SCAN's step from its k-point to the true top, and the gap of 2.2 eV is HSE06's by our DFT code.", "A carrier is widely spread in the hybrid. In so small a cell its exchange with itself and the size correction then make its level too deep, so that isn't settled.", "As the Fermi level rises through the gap, the defect's charge goes from +2 to +1, then 0. (+2/+1) isn't settled, and came out 1.82 eV above the valence-band top and 0.36 eV below the conduction-band bottom. (+1/0) isn't settled, and came out 2.15 eV above the valence-band top and 0.03 eV below the conduction-band bottom. No negative state was found to be stable in the gap.", "Counting from the valence-band top, the study from r²SCAN's energies, in the same gap, has (+2/+1) at 2.03 eV; (+1/0) not settled.", "At a charge of +2, it has 4 O at 2.09 to 2.17 Å. At a charge of +1, with one unpaired electron and 33% of the atoms' spin on four O and one Cd, it has 4 O at 2.20 Å. At a charge of 0, it has 4 O at 2.20 to 2.26 Å and 3 Cd at 2.66 Å.", "At a charge of +1 and 0 a carrier has a wide orbital, which in so small a cell gains up to 0.15 eV too much by exchange with itself, so it may be bound that much less.", "No run was made at a negative charge, since the search stops where PBEsol shows no level of the defect's own for more electrons, so such a state isn't ruled out.", "The remaining notes are on the crystal's structure and ground state.", "Another structure of this formula, one from OQMD in space group R-3m, lies 95 meV per atom below the crystal."], "on_the_method": {"known_error": "This sort of defect wasn't checked systematically, but donors' levels deeper than 0.1 eV were 0.3 eV from measured ones on average, and anion vacancies' 0.5 eV."}}, "run_times": {"this_property": ["Our DFT code, r²SCAN single point (4 atoms, 196 k-points): 5 s on 4 vCPUs (Intel Xeon).", "Our DFT code, HSE06 single point (4 atoms, 256 k-points): 11 s on 16 vCPUs (Intel Xeon).", "Our DFT code, r²SCAN single point with band energies (4 atoms, 432 k-points, bands at 4 k-points): 5 s on 4 vCPUs (Intel Xeon).", "Our DFT code, r²SCAN DFPT Γ-point phonons, permittivity and Born charges with their ground state (4 atoms, 500 k-points, further k-points of its own for the field's response): 18 s on 16 vCPUs (Intel Xeon).", "pydefect, finite-size charge corrections, 9 runs: 2 to 4 s each on 4 vCPUs, summing to 24 s.", "Its runs, timed or not, include those on the perfect crystal, and the semilocal search for the defect's structures."]}}